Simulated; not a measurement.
{"formula": "Sc5Sb4Te", "space_group": "I4/m", "property": "phonon-limited electrical resistivity", "method": {"name": "Harmonic phonons and their coupling to the electrons by linear response in PBEsol, with spin–orbit coupling, and then the Boltzmann equation, whose result our own script scales to the converged plasma energy", "program": "our DFT code", "known_error": "In our tests on 16 heavy metals it gave 0.6 to 1.3 times the measured resistivities, and typically 0.85 times."}, "notes": ["The mesh of phonons stands for a supercell 12 Å wide. The electrons' smearing of 0.4 eV, with which the phonons were calculated, can hide a weak charge-density wave. For the sums over the Fermi surface, the phonons and their coupling were interpolated onto a much denser mesh.", "The resistivity that is given without an axis is the inverse of the conductivity's mean over directions, the mean free path is a mean too, and the plasma energy a root mean square.", "In our tests on 19 superconductors, which were without spin–orbit coupling, λ in PBEsol missed the value inferred from experiment by a factor of 1.4 on average.", "It's in PBEsol since we don't run r²SCAN's linear response with spin–orbit coupling."], "caution": "Some of these results are doubtful; see the notes after them.", "structure": {"cell": {"a": 9.265, "c": 5.855}, "sites": [["Sc", "2a", 0, 0, 0], ["Sc", "8h", 0.194, 0.3985, 0], ["Sb", "8h", 0.1018, 0.7014, 0], ["Te", "2b", 0, 0, 0.5]], "relaxed_in": "r²SCAN+rVV10", "starting_structure": "a guess, made by putting other elements into another crystal's structure, and relaxing or resizing it with learned potentials"}, "values": {"resistivity_300K_microohm_cm": 19, "resistivity_by_axis_300K_microohm_cm": {"a": 20, "c": 19}, "resistivity_rise_300K_percent_per_K": 0.37, "resistivity_77K_microohm_cm": 2.7, "resistivity_of_8nm_wire_along_best_of_three_axes_300K_microohm_cm": 36, "current_weighted_mean_free_path_300K_nm": 14, "drude_lifetime_300K_fs": 22, "electronic_thermal_conductivity_by_wiedemann_franz_300K_W_per_m_K": 38, "plasma_energy_eV": 3.4, "plasma_energy_by_axis_eV": {"a": 3.3, "c": 3.4}, "root_mean_square_fermi_speed_1e6_m_per_s": 0.62, "states_of_both_spins_at_fermi_level_per_eV_per_atom": 0.28, "electron_phonon_coupling_lambda": 0.16, "transport_electron_phonon_coupling": 0.19, "phonon_energy_below_which_half_of_the_transport_coupling_lies_meV": 23, "phonon_energy_below_which_half_of_the_resistivity_at_77K_lies_meV": 13}, "ground_state": {"method": "r²SCAN+rVV10", "program": "our DFT code", "energy_above_hull_meV_per_atom": 2, "magnetic_order": "none"}, "notes_on_the_results": {"notes": ["The values aren't for the structure given, but for the one to which it relaxes again in PBEsol without dispersion forces or spin–orbit coupling, where its volume is 2.8% smaller.", "In μΩ cm, the resistivity is 1207 times the transport coupling, λ_tr, over the square of the plasma energy in eV, times 0.95 for how fully 300 K excites the phonons, and times 0.98 for the rest: the current favours the states that scatter least, and the bands change within kT of the Fermi level. The rise with temperature and the value at 77 K are by Ziman's formula, which at 77 K lay 10 to 80% above the full Boltzmann equation in our tests.", "The wire is a square one along c, the best of three directions at right angles, whose walls scatter every electron diffusely. Wires in other directions may differ: in our two tests on cubic metals, they gave up to 7% more in NiAl, and about twice as much in ReO₃.", "The mean free path isn't scaled to the converged plasma energy, and its convergence with the mesh for the Fermi surface wasn't checked. With an eighth of the points on the mesh for the Fermi surface, the resistivity comes out 1% lower, and the wire's differs by 1%. The full mesh's density of states is within 3% of the converged one. The phonons' own mesh wasn't refined.", "The remaining notes are on the crystal's structure and ground state.", "An estimate puts this formula's other structure higher. It rests on a stored DFT result in VASP's r²SCAN, shifted by a fit to the scale of our DFT code's r²SCAN+rVV10. Only the shift depends on a structure that a learned potential relaxed."]}, "run_times": {"this_property": ["Our DFT code, PBEsol single point, 2 runs (10 atoms): 11 s (45 k-points) and 20 s (360 k-points) on 4 vCPUs (Intel Xeon).", "Our DFT code, PBEsol relaxation (10 atoms, 160 k-points, 5 steps): 34 s on 4 vCPUs (Intel Xeon).", "Our DFT code, PBEsol+SOC DFPT electron–phonon coupling with its ground state, Boltzmann resistivity and Eliashberg equations (10 atoms, 6×6×6 k-mesh, 2×2×2 q-mesh, 14×14×14 fine k- and q-mesh): 86 min on 60 vCPUs (Intel Xeon).", "Together these used 87 vCPU-hours."]}}